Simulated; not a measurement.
{"formula": "NiFe2O4", "space_group": "Imma", "property": "relaxed structure and ground state", "method": {"name": "HSEsol", "program": "dft", "in_general": "The crystal is relaxed with density functional theory in a plane-wave PAW code, using HSEsol, a hybrid of PBEsol with a quarter of exact exchange at short range, with spin. DFT starts from a learned potential's guess (PET-MAD or PET-OMat) where that lies near the starting structure, and from the starting structure too where the guess goes far. A few collinear magnetic orders are tried wherever a moment survives, and the relaxation keeps the starting symmetry unless such an order lowers it. All this is at 0 K, for perfectly ordered crystals, without zero-point energy, spin–orbit coupling, a Hubbard U or long-range dispersion forces. Here r²SCAN relaxes each crystal first and searches its magnetic orders. HSEsol then relaxes it again on a coarser k-mesh, and its energy is corrected to the usual mesh by the change that r²SCAN shows between the two. In HSE06, where we tested it, that leaves an error of about 2 meV per atom in an insulator, and up to 20 in a metal. Where both functionals give a crystal no moments and a gap of over 0.15 eV, and r²SCAN shows that the coarser mesh displaces its structure, that is corrected in the same way.", "caveats": ["Elemental Ni's magnetic order and energy are in doubt, since its d orbitals have several states. In our tests in HSE06, a ferromagnet of lower symmetry lay 0.05 eV per atom below the cubic one that was compared.", "HSEsol keeps HSE06's screening length, which HSE06's authors chose partly by its agreement with 13 solids' measured band gaps, and this crystal may have been among them.", "The real crystal is a cubic inverse spinel, with Ni and Fe mixed on the octahedral sites. This is an ordered model of it, in Imma, whose a and b axes lie at 45° to the cube's."]}, "notes": ["Elemental Ni's magnetic order and energy are in doubt, since its d orbitals have several states. In our tests in HSE06, a ferromagnet of lower symmetry lay 0.05 eV per atom below the cubic one that was compared."], "structure": {"cell": {"a": 5.859, "b": 5.839, "c": 8.223}, "sites": [["Ni", "4a", 0, 0, 0], ["Fe", "4c", 0.25, 0.25, 0.25], ["Fe", "4e", 0, 0.25, 0.6213], ["O", "8h", 0, 0.0144, 0.2484], ["O", "8i", 0.241, 0.25, 0.0092]], "relaxed_in": "HSEsol", "starting_structure": "a calculated one from the Materials Project", "before_relaxation": {"space_group": "Imma", "cell": {"a": 5.878, "b": 5.881, "c": 8.26}, "sites": [["Ni", "4a", 0, 0, 0], ["Fe", "4c", 0.25, 0.25, 0.25], ["Fe", "4e", 0, 0.25, 0.6225], ["O", "8h", 0, 0.0135, 0.2477], ["O", "8i", 0.2404, 0.25, 0.0084]]}}, "values": {"volume_Å3_per_atom": 10.05, "density_g_per_cm3": 5.53, "formation_energy_eV_per_atom": -1.744, "band_gap_eV": 2.44, "least_direct_gap_eV": 2.93, "magnetic_order": "ferrimagnetic", "net_spin_moment_μB_per_formula_unit": 2.0, "largest_atomic_spin_moment_μB": 3.96}, "notes_on_the_results": {"notes": ["Relaxed NiFe₂O₄: space group Imma, 14 atoms in the primitive cell, 10.05 Å³ per atom, 5.53 g/cm³", "Neighbours: Ni has 6 O (4 at 2.03 and 2 at 2.04 Å) [NiO₆ octahedron, angles 86 to 94°]. Fe1 has 6 O (2 at 1.98 and 4 at 2.01 Å) [FeO₆ octahedron, angles 86 to 94°]. Fe2 has 4 O (2 at 1.86 and 2 at 1.88 Å) [FeO₄ tetrahedron]. O1 has 3 Fe (1 at 1.88 and 2 at 2.01 Å) and 1 Ni at 2.04 Å. O2 has 2 Fe at 1.86 and 1.98 Å and 2 Ni at 2.03 Å. The shortest Ni–Fe distance is 2.92 Å, Ni–Ni 2.92 Å and Fe–Fe 2.93 Å.", "Formation energy: −1.744 eV per atom, from ferromagnetic fcc Ni (space group Fm-3m), ferromagnetic bcc Fe (space group Im-3m) and O₂ molecules.", "Magnetism: ferrimagnetic, with a net moment of 2.00 μB per formula unit (μ₀M = 0.331 T). Spins are parallel out to 2.93 Å, and opposed in all of the Fe1–Fe2 pairs at 3.39 Å and in all of the Fe2–Ni pairs at 3.42 Å. The moments within atomic spheres, whose radii are about 0.4 of each atom's shortest bond and so grow with it, are Ni 1.64, Fe1 3.96, Fe2 −3.73, O1 0.10 μB. r²SCAN searched the magnetic orders from 19 collinear starts, and its best with opposed spins was then relaxed in HSEsol, as were parallel spins. In HSEsol it lies 217 meV per Ni or Fe atom below them. In r²SCAN itself, the best order with opposed spins lies 300 meV per Ni or Fe atom below parallel spins.", "r²SCAN had relaxed the crystal to 10.22 Å³ per atom.", "Band gap (HSEsol): 2.44 eV, from the top of the valence bands at Γ in the majority spin to the bottom of the conduction bands at Γ in the other. The least direct gap within one spin is 2.93 eV, at the zone-boundary point k = (0, 0, 1). On this structure r²SCAN's gap is 0.65 eV, and its least direct gap within one spin is 0.97 eV. Here k is in the reciprocal axes of the conventional cell."]}, "run_times": {"this_calculation": ["r²SCAN single point, 22 runs: from 12 s (14 atoms, 72 k-points, light settings) to 2.1 min (14 atoms, 72 k-points, spin-polarised, light settings) on 4 vCPUs (Intel Xeon), summing to 16 min.", "r²SCAN single point, 5 runs (14 atoms, spin-polarised): from 28 s to 56 s (both of those: 300 k-points) on 16 vCPUs (Intel Xeon), summing to 3.7 min.", "r²SCAN relaxation, 2 runs (14 atoms, 5×5×5 k-mesh, spin-polarised, 6 steps): 30 to 53 s each on 16 vCPUs (Intel Xeon).", "HSEsol single point, 4 runs (14 atoms, 4×4×4 k-mesh, spin-polarised): 79 s to 6.0 min each on 16 vCPUs (Intel Xeon), summing to 17 min.", "PBEsol+U single point, 2 runs (14 atoms, 16 k-points, spin-polarised): 6 to 8 s each on 4 vCPUs (Intel Xeon).", "HSEsol relaxation, 2 runs (14 atoms, 4×4×4 k-mesh, spin-polarised): 9.1 min (4 steps) and 12 min (5 steps) on 16 vCPUs (Intel Xeon).", "r²SCAN single point with band energies, 2 runs (14 atoms, 300 k-points, spin-polarised): 40 s (bands at 16 k-points) and 57 s (bands at 153 k-points) on 16 vCPUs (Intel Xeon).", "HSEsol single point with band energies (14 atoms, 48 k-points, bands at 2 k-points, spin-polarised): 19 min on 16 vCPUs (AMD EPYC).", "Together these used 18 vCPU-hours."]}}